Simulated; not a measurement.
{"material": "amorphous Sn₈₀Zr₁₄Zn₆ oxide", "nominal_atomic_percent": {"O": 65.99, "Sn": 27.21, "Zn": 2.04, "Zr": 4.76}, "how_its_cells_were_made": "The learned potential PET-MAD-S 1.6 cooled 6 melts of about 100 atoms (starting temperature 3000 to 3600 K) at 66 to 79 K/ps, with its pressure corrected to DFT's, to 45% of their starting temperature, and then to 300 K in a few ps. VASP, in r²SCAN+rVV10 without spin, then relaxed each glass's atoms and volume at 0 K. Springs kept the hot anions from pairing. So fast a quench leaves more disorder than a real glass has, and the composition may really crystallise or unmix.", "cell": "Number 1 of 6. One cell's values scatter about the glass's.", "atoms_in_the_cell": {"O": 66, "Sn": 27, "Zn": 2, "Zr": 5}, "structure": {"method": "A learned potential's quench, last relaxed in r²SCAN+rVV10 by our DFT code.", "cubic_cell_side_angstrom": 10.849, "positions_angstrom": {"O": [[9.54, 1.33, 9.45], [6.26, 8.99, 5.55], [0.88, 8.08, 5.18], [5.47, 0.62, 4.24], [2.53, 5.58, 3.3], [9.42, 0.14, 7.18], [4.36, 1.61, 0.48], [4.17, 5.54, 6.54], [8.96, 4.55, 0.56], [2.27, 7.5, 7.75], [3.66, 2.44, 6.38], [7.76, 4.95, 3.18], [1.73, 3.12, 4.49], [8.53, 9.75, 10.67], [6.95, 6.03, 6.76], [6.07, 8.65, 10.76], [9.1, 3.95, 8.59], [6.41, 0.53, 9.27], [1.55, 1.23, 9.41], [0.41, 10.41, 10.84], [1.01, 5.08, 5.78], [0.81, 10.55, 2.82], [10.79, 2.81, 7.01], [4.94, 7.7, 8.04], [7.08, 2.75, 10.8], [8.15, 7.06, 1.5], [2.34, 8.25, 1.36], [8.88, 2.5, 3.38], [9.06, 8.15, 6.04], [0.52, 3.49, 10.32], [6.74, 0.12, 1.47], [9.23, 1.43, 1.17], [0.99, 5.17, 1.24], [6.3, 4.76, 0.99], [4.55, 6.81, 1.39], [10.7, 6.0, 8.2], [10.71, 7.46, 0.14], [8.54, 2.84, 5.73], [9.2, 5.23, 5.7], [6.32, 2.54, 2.74], [10.56, 4.86, 3.42], [10.36, 8.68, 8.63], [8.29, 0.03, 4.43], [6.11, 8.37, 2.61], [4.41, 0.06, 7.87], [3.28, 2.01, 2.93], [3.81, 8.09, 5.24], [8.19, 6.48, 9.1], [7.0, 0.9, 6.59], [0.01, 7.39, 2.71], [5.85, 6.11, 4.34], [0.79, 2.2, 1.98], [4.01, 10.16, 2.45], [6.03, 3.24, 5.45], [2.32, 4.5, 8.1], [0.01, 1.35, 4.63], [4.27, 2.59, 9.05], [3.83, 9.77, 10.18], [3.4, 4.25, 1.06], [6.87, 3.13, 8.17], [7.36, 9.06, 8.05], [9.37, 9.59, 2.31], [2.85, 10.52, 5.08], [5.25, 5.07, 9.46], [2.55, 6.5, 10.07], [1.61, 10.17, 7.56]], "Sn": [[0.35, 4.06, 8.5], [2.01, 3.68, 2.46], [9.99, 5.97, 1.55], [7.87, 3.4, 1.81], [2.28, 8.92, 6.22], [5.6, 9.5, 8.91], [8.95, 6.57, 7.17], [3.46, 0.8, 9.56], [7.98, 9.81, 6.25], [6.36, 6.32, 2.36], [4.9, 3.53, 10.79], [7.25, 4.78, 5.17], [9.75, 0.58, 3.11], [7.11, 1.7, 4.58], [0.87, 6.39, 4.24], [0.41, 9.04, 1.51], [0.19, 1.68, 0.13], [5.01, 1.05, 2.33], [2.66, 6.23, 1.25], [2.76, 4.12, 6.11], [4.4, 8.81, 1.09], [1.92, 0.98, 4.0], [5.43, 7.23, 6.04], [0.89, 7.38, 9.21], [3.73, 6.08, 8.46], [7.79, 0.79, 10.65], [7.61, 9.07, 1.48]], "Zn": [[8.53, 8.33, 9.46], [4.72, 9.71, 4.43]], "Zr": [[8.65, 2.11, 7.6], [5.34, 1.98, 7.33], [0.04, 10.62, 8.57], [7.49, 4.63, 9.58], [10.41, 3.46, 5.0]]}}, "density": {"method": "The volume that VASP's r²SCAN+rVV10 gave after the learned potential's quench.", "known_error": "It was 4% from the measured density (root mean square) in 45 oxide glasses and dense films.", "g_per_cm3": 6.3}, "thermal_conductivity": {"method": "Calculated by the harmonic theory of Allen and Feldman, in r²SCAN+rVV10 without spin, by our plane-wave PAW DFT code. That relaxed the cell's atoms again at its volume, to 0.003 eV/Å, and found its force constants by perturbation theory, at 500 eV and Γ. They were interpolated to 4×4×4 wavevectors, with the long-ranged forces of the Born charges. A mode's diffusivity sums its couplings to the others by the heat flux, and we gave that sum's delta function a Gaussian's standard deviation of 1.1 meV, which is four spacings of the lower half of the modes. The modes have Bose–Einstein statistics, and the structure is frozen at every temperature. Anharmonicity, the long free paths of sound waves, any electrons' heat and a film's interfaces are left out.", "known_error": "It usually reads low, and it failed its check on films. For about 55 bulk oxide glasses at room temperature, it gave a median 0.8 of the measured value, and 0.65 to 1.1 for eight in ten. About a quarter of those were measured as diffusivities, which we multiplied by our own heat capacities. For 19 oxide and nitride films the median was 0.8 too, but that range was 0.5 to 1.6, and it predicted the changes between one laboratory's films no better than assuming none. In–Zn and In–Ga–Zn oxides read 0.45 to 0.75, and no oxide of Hf or Zr could be checked. Other temperatures are nearly unchecked, and the cold values can be much lower still, as Si₃N₄'s was at 100 K.", "at_300_k_w_per_m_k": 0.834, "along_x_y_and_z_at_300_k_w_per_m_k": [0.815, 0.902, 0.785], "by_temperature_w_per_m_k": {"100 K": 0.43, "150 K": 0.585, "200 K": 0.697, "250 K": 0.777, "300 K": 0.834, "400 K": 0.905, "500 K": 0.944, "600 K": 0.967}}, "dielectric_response": {"method": "Perturbation theory in r²SCAN+rVV10 by our DFT code, on a shifted 2×2×2 mesh, with the ions' part from the harmonic modes at Γ. One soft mode can dominate that part in a cell.", "known_error": "These weren't themselves checked against measurements. In 356 oxide cells both constants were a median 2% above those of a method in VASP, whose static constant erred by about 25% against measured oxides. That one was 1.6 to 1.8 times too high for five of nine films with much La or Zr, and only 0.4 to 0.6 of the four highest measured constants, those of Nb₂O₅, SrTa₂O₆, LaLuO₃ and a bismuth borate.", "electronic_dielectric_constant": 4.28, "static_dielectric_constant": 13.7, "mean_born_charges_e": {"O": -2.13, "Sn": 4.11, "Zn": 2.29, "Zr": 5.0}}, "run_times": ["r²SCAN+rVV10 relaxation, perturbation theory with a field and Allen–Feldman sums in our DFT code (100 atoms): 708 s on 16 vCPUs (AMD EPYC)."]}